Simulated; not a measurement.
{"material": "amorphous In₄₈Sn₃₄Si₁₈ oxide", "family": "amorphous oxide semiconductors", "design": {"base": "In", "second": "Sn", "second_percent": 34, "third": "Si", "third_percent": 18, "fourth": null, "fourth_percent": 0}, "nominal_atomic_percent": {"In": 17.39, "O": 63.77, "Si": 6.52, "Sn": 12.32}, "method": "One cell of this glass, which learned potentials quenched from the melt and DFT then relaxed. One cell's values scatter about the glass's. Springs kept the hot anions from pairing. So fast a quench leaves more disorder than a real glass has, and the composition may really crystallise or unmix. VASP then calculated the cells in r²SCAN+rVV10 at one k-point, without spin. A cell counts as relaxed if no force is over 0.15 eV/Å. A learned potential proposes how the ions follow a strain or a field, and directions in which it slides are pinned. That can leave one cell's modulus a fifth too high. The moduli are Voigt's averages, an upper bound. Neighbours are counted within 1.32 times the cation's usual distance to its three nearest anions, and their means are over the cations. The mean bond length averages each kind of bond's median. The formation energy is from the elements' crystals and molecules, whose runs had their own cutoff and k-meshes, with no correction. The electrons' responses are plain r²SCAN's. ε∞ is from our DFT code, by perturbation theory on a 3×3×3 mesh, with the cells as VASP had relaxed them. The ions' part of κ is VASP's, with Born charges from a finite field at one k-point. The spectrum is VASP's, of independent electrons on a 3×3×3 mesh, with the empty bands raised by HSE06's shift. Tauc's line is fitted where α is 30,000 to 200,000 per cm, and no gap is given where it ends well below the cells' lowest transitions. The index is at 633 nm, from our DFT code's ε∞, with that spectrum's dispersion.", "check_against_measurements": {"summary": "Against measurements on dense films and bulk glasses of oxides and oxynitrides, this method's mean error, and its root-mean-square error in a change, were: density 1% low and 5% (45 cases); Young's modulus 18% low and 21% (29 cases); index 1% high and 3% (34 cases); dielectric constant κ 3% low and 37% (76 cases); Tauc gap 13% low and 23% (31 cases, and 1 with no value). Over amorphous materials of all sorts, they were 1% high and 2% for 50 bond lengths, and 1% high and 13% for 53 coordination numbers. No formation energy or thermal conductivity was compared. Those cases had ε∞ from VASP's finite field at one k-point, so the index and κ with our DFT code's ε∞ haven't been compared with measurements.", "properties": {"density": {"bar": "met", "least_change_taken_as_resolved": "12%"}, "Young's modulus": {"bar": "missed, with an error in a change of 21% (23% among films), against a bar of 11% and 64% for predicting no change", "least_change_taken_as_resolved": "26%"}, "refractive index": {"bar": "missed, with an error in a change of 4.1% among films, against a bar of 3.5% and 19% for predicting no change", "least_change_taken_as_resolved": "7%"}, "dielectric constant κ": {"bar": "missed, with an error in a change of 37% (45% among films), against a bar of 15% and 90% for predicting no change", "least_change_taken_as_resolved": "57%"}, "mean bond length": {"bar": "missed, with an error in a change of 2.7% among films, against a bar of 2% and 22% for predicting no change", "least_change_taken_as_resolved": "4%"}, "mean coordination number": {"bar": "missed, with an error in a change of 13% (15% among films), against a bar of 10% and 69% for predicting no change", "least_change_taken_as_resolved": "17%"}}}, "atoms_in_the_cell": {"In": 18, "O": 65, "Si": 6, "Sn": 13}, "density_g_per_cm3": 5.946, "youngs_modulus_gpa": 107.934, "mean_coordination": 5.432, "mean_bond_length_angstrom": 2.053, "formation_energy_ev_per_atom": -1.97, "static_dielectric_constant": 12.324, "refractive_index": 2.0, "bulk_modulus_gpa": 95.45, "shear_modulus_gpa": 41.148, "electronic_dielectric_constant": 3.842, "hse06_gap_between_levels_at_gamma_ev": 2.856, "failures": [], "structure_from_the_learned_potential": {"cubic_cell_side_angstrom": 11.058, "positions_angstrom": {"In": [[0.667, 3.491, 6.376], [8.531, 4.083, 4.711], [6.988, 8.918, 10.594], [9.278, 1.134, 6.586], [5.567, 2.46, 3.874], [4.444, 7.248, 7.833], [1.875, 0.396, 1.346], [6.131, 0.268, 1.568], [2.339, 7.075, 0.353], [3.623, 1.881, 9.227], [6.785, 0.978, 9.113], [9.184, 3.505, 9.207], [0.992, 6.287, 8.528], [4.06, 4.865, 9.866], [10.796, 5.741, 3.19], [1.954, 6.605, 5.407], [6.294, 3.779, 7.354], [9.952, 9.354, 8.738]], "O": [[2.046, 9.738, 2.98], [7.228, 7.295, 1.751], [7.453, 0.103, 10.988], [2.138, 1.563, 7.612], [1.248, 1.282, 3.287], [0.47, 4.17, 2.039], [6.388, 2.35, 1.79], [7.748, 4.962, 8.367], [5.06, 3.24, 10.686], [9.546, 1.394, 1.877], [7.969, 2.171, 7.841], [3.976, 0.234, 1.94], [0.654, 7.319, 1.584], [7.927, 9.876, 2.052], [3.202, 5.178, 0.783], [0.163, 7.938, 9.63], [6.255, 7.605, 6.655], [8.633, 5.189, 2.871], [10.162, 10.166, 4.012], [7.431, 8.288, 4.239], [4.862, 9.326, 4.062], [6.596, 4.837, 1.06], [10.558, 2.433, 7.793], [0.142, 1.27, 5.585], [10.163, 5.33, 8.178], [5.321, 8.134, 9.58], [8.794, 1.943, 4.704], [0.402, 7.364, 4.295], [1.327, 7.89, 7.081], [6.556, 3.575, 5.279], [5.401, 9.417, 0.831], [6.19, 10.39, 6.11], [2.972, 6.673, 9.398], [2.109, 0.643, 10.247], [0.73, 10.294, 8.086], [9.994, 0.187, 9.769], [2.416, 3.599, 9.57], [9.042, 8.817, 10.785], [10.672, 4.194, 4.676], [4.891, 0.331, 9.954], [2.22, 10.042, 5.881], [0.666, 5.667, 10.621], [6.278, 0.489, 3.706], [2.305, 2.883, 5.142], [5.632, 5.882, 3.676], [7.313, 9.94, 8.712], [9.216, 10.137, 6.845], [0.071, 10.165, 1.25], [7.629, 2.844, 10.498], [3.667, 7.36, 2.15], [8.906, 5.82, 0.321], [10.868, 2.723, 10.314], [3.882, 7.203, 5.766], [2.732, 9.156, 0.337], [8.726, 7.603, 7.864], [4.039, 3.48, 3.011], [3.277, 9.276, 8.184], [9.543, 7.846, 2.492], [2.247, 2.499, 1.24], [4.188, 0.825, 5.036], [2.27, 5.307, 3.672], [5.297, 2.127, 8.042], [8.546, 5.724, 5.97], [1.671, 5.191, 6.899], [4.924, 5.216, 8.041]], "Si": [[8.031, 8.413, 2.729], [8.777, 5.966, 7.53], [5.359, 10.758, 4.798], [6.452, 3.296, 0.456], [1.863, 9.4, 7.318], [7.838, 5.765, 1.564]], "Sn": [[9.343, 10.896, 0.667], [10.283, 7.22, 0.167], [5.621, 7.495, 4.766], [4.02, 5.453, 2.633], [2.194, 0.925, 5.612], [0.234, 8.928, 2.983], [1.955, 3.232, 3.166], [7.52, 9.103, 6.906], [4.043, 9.641, 10.022], [10.296, 1.035, 3.676], [1.22, 3.816, 0.156], [0.596, 1.166, 9.033], [3.828, 9.315, 2.23]]}}, "structure_relaxed_by_dft": {"cubic_cell_side_angstrom": 11.04, "positions_angstrom": {"In": [[0.663, 3.493, 6.368], [8.498, 4.089, 4.695], [6.99, 8.868, 10.59], [9.245, 1.136, 6.572], [5.557, 2.448, 3.866], [4.447, 7.22, 7.814], [1.873, 0.397, 1.339], [6.127, 0.268, 1.562], [2.344, 7.069, 0.359], [3.611, 1.878, 9.235], [6.762, 0.961, 9.093], [9.157, 3.513, 9.195], [0.999, 6.258, 8.524], [4.056, 4.866, 9.858], [10.779, 5.728, 3.19], [1.945, 6.608, 5.398], [6.267, 3.754, 7.34], [9.972, 9.315, 8.711]], "O": [[2.041, 9.727, 2.992], [7.217, 7.292, 1.702], [7.441, 0.103, 10.96], [2.131, 1.574, 7.601], [1.241, 1.284, 3.276], [0.46, 4.155, 2.042], [6.381, 2.355, 1.794], [7.717, 4.965, 8.35], [5.033, 3.22, 10.668], [9.547, 1.403, 1.856], [7.938, 2.172, 7.826], [3.975, 0.25, 1.949], [0.67, 7.306, 1.592], [7.923, 9.862, 2.025], [3.221, 5.181, 0.787], [0.193, 7.921, 9.628], [6.258, 7.582, 6.642], [8.606, 5.186, 2.849], [10.124, 10.157, 3.99], [7.416, 8.267, 4.203], [4.858, 9.314, 4.065], [6.555, 4.841, 1.041], [10.523, 2.442, 7.778], [0.14, 1.247, 5.582], [10.141, 5.324, 8.168], [5.322, 8.06, 9.59], [8.766, 1.95, 4.689], [0.381, 7.362, 4.303], [1.344, 7.879, 7.084], [6.53, 3.58, 5.268], [5.401, 9.382, 0.848], [6.188, 10.374, 6.113], [2.969, 6.671, 9.384], [2.085, 0.656, 10.235], [0.75, 10.282, 8.073], [9.967, 0.18, 9.729], [2.4, 3.611, 9.551], [9.039, 8.79, 10.747], [10.638, 4.183, 4.671], [4.877, 0.324, 9.972], [2.25, 10.029, 5.872], [0.652, 5.648, 10.612], [6.289, 0.482, 3.701], [2.306, 2.887, 5.135], [5.647, 5.868, 3.662], [7.244, 9.909, 8.705], [9.2, 10.117, 6.845], [0.068, 10.137, 1.239], [7.609, 2.853, 10.478], [3.668, 7.357, 2.178], [8.887, 5.802, 0.292], [10.829, 2.708, 10.302], [3.884, 7.182, 5.748], [2.731, 9.15, 0.341], [8.715, 7.596, 7.867], [4.036, 3.478, 3.01], [3.309, 9.267, 8.173], [9.532, 7.823, 2.462], [2.255, 2.498, 1.232], [4.19, 0.834, 5.023], [2.262, 5.308, 3.669], [5.269, 2.1, 8.026], [8.526, 5.734, 5.949], [1.673, 5.186, 6.882], [4.914, 5.194, 8.026]], "Si": [[8.019, 8.397, 2.699], [8.753, 5.963, 7.518], [5.36, 10.743, 4.795], [6.427, 3.291, 0.453], [1.89, 9.389, 7.313], [7.814, 5.75, 1.535]], "Sn": [[9.331, 10.887, 0.647], [10.272, 7.206, 0.177], [5.619, 7.481, 4.753], [4.019, 5.449, 2.64], [2.195, 0.931, 5.607], [0.233, 8.915, 2.984], [1.961, 3.229, 3.157], [7.506, 9.087, 6.912], [4.071, 9.597, 10.018], [10.273, 1.047, 3.666], [1.2, 3.799, 0.157], [0.584, 1.17, 9.011], [3.823, 9.31, 2.235]]}}, "run_times": ["r²SCAN response to a field in our DFT code, 4 runs (97 to 102 atoms): 27 to 30 s each on one H100."]}